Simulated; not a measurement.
{"formula": "Sr2ScGaS5", "space_group": "Cmc2_1", "property": "electric field gradients and quadrupole couplings", "method": {"name": "r²SCAN", "program": "dft", "known_error": "In our tests on 74 crystals, 83 quadrupole couplings of various elements lay typically 10% from the measured ones, and within 25% four times in five, though small ones can be far off."}, "notes": ["The gradients are for atoms at rest. Vzz is the tensor's principal value of largest size. A coupling is the size of eQVzz/h, for the isotope's tabulated quadrupole moment Q (Stone, IAEA, INDC(NDS)-0833, 2021). A site's number counts its element's sites in the structure's order.", "The remaining notes are on the crystal's structure and ground state.", "The gap in r²SCAN is typically 20 to 30% too narrow, by our tests."], "caution": "Some of these results are doubtful; see the notes after them.", "structure": {"cell": {"a": 3.861, "b": 17.436, "c": 12.265}, "sites": [["Sr", "4a", 0, 0.1177, 0], ["Sr", "4a", 0, 0.1299, 0.3634], ["Sc", "4a", 0, 0.2101, 0.6566], ["Ga", "4a", 0, 0.4404, 0.2476], ["S", "4a", 0, 0.0502, 0.6421], ["S", "4a", 0, 0.2919, 0.0191], ["S", "4a", 0, 0.3131, 0.3046], ["S", "4a", 0, 0.3509, 0.678], ["S", "4a", 0, 0.4989, 0.9062]], "relaxed_in": "r²SCAN", "starting_structure": "a calculated one from the Alexandria database"}, "values": {"sites": {"Sr1": {"Vzz_1e21_V_per_m2": -4.27, "asymmetry": 0.55, "isotope": "87Sr", "quadrupole_coupling_size_MHz": 31.5, "highest_NQR_line_MHz": 5.12}, "Sr2": {"Vzz_1e21_V_per_m2": -2.35, "asymmetry": 0.91, "isotope": "87Sr", "quadrupole_coupling_size_MHz": 17.3, "highest_NQR_line_MHz": 2.68}, "Sc": {"Vzz_1e21_V_per_m2": 1.01, "asymmetry": 0.27, "isotope": "45Sc", "quadrupole_coupling_size_MHz": 5.35, "highest_NQR_line_MHz": 1.14}, "Ga": {"Vzz_1e21_V_per_m2": -4.91, "asymmetry": 0.7, "Vzz_axis": "towards a neighbouring S", "isotope": "69Ga", "quadrupole_coupling_size_MHz": 20.3, "highest_NQR_line_MHz": 10.9}, "S1": {"Vzz_1e21_V_per_m2": 9.99, "asymmetry": 0.6, "isotope": "33S", "quadrupole_coupling_size_MHz": 16.8, "highest_NQR_line_MHz": 8.87}, "S2": {"Vzz_1e21_V_per_m2": -1.99, "asymmetry": 0.88, "isotope": "33S", "quadrupole_coupling_size_MHz": 3.34, "highest_NQR_line_MHz": 1.87}, "S3": {"Vzz_1e21_V_per_m2": 5.58, "asymmetry": 0.23, "isotope": "33S", "quadrupole_coupling_size_MHz": 9.36, "highest_NQR_line_MHz": 4.72}, "S4": {"Vzz_1e21_V_per_m2": 1.72, "asymmetry": 0.78, "isotope": "33S", "quadrupole_coupling_size_MHz": 2.89, "highest_NQR_line_MHz": 1.58}, "S5": {"Vzz_1e21_V_per_m2": 10.4, "asymmetry": 0.16, "isotope": "33S", "quadrupole_coupling_size_MHz": 17.5, "highest_NQR_line_MHz": 8.78}}}, "ground_state": {"method": "r²SCAN", "program": "dft", "energy_above_hull_meV_per_atom": 13, "magnetic_order": "none"}, "notes_on_the_results": {"notes": ["By Löwdin's projections, Ga's p orbital along the axis of Vzz holds 0.59 electrons, and the two across it 0.56 each on average. These counts move charge from anions to cations, so they compare only between sites with like neighbours, and to about 0.03 electron. In our tests an imbalance of under 0.2 electron followed the gradient poorly.", "Where the asymmetry is near 1, Vzz's sign and axis say little."]}, "run_times": {"this_property": ["r²SCAN single point with electric field gradients (18 atoms, 120 k-points): 35 s on 4 vCPUs (AMD EPYC).", "r²SCAN single point (18 atoms, 120 k-points): 52 s on 4 vCPUs (AMD EPYC).", "Together these used 5.8 vCPU-minutes."]}}